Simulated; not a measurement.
{"formula": "Zr2TiNi3PdAs4", "space_group": "Pm", "property": "Bader charges", "method": {"name": "r²SCAN, with Bader's analysis of the density", "program": "our DFT code", "known_error": "In our tests on over 100 crystals, our DFT code's and VASP's mean charges of an element differed by 0.01 e in the median, and by about 0.3 e at most, in perchlorates, where our DFT code's match a calculation with all the electrons."}, "notes": ["Sites are numbered by element in the order of the structure's list, and are given only where an element's atoms differ by 0.05 e or more.", "A Bader charge is not an oxidation state: in a salt it's usually smaller, and in an alloy it also counts how the atoms share the space.", "Our own script averages the atoms' charges, and gives any maximum of the density on a bond between two like atoms of a non-metal or metalloid to those atoms.", "Electrons between the atoms, as in an electride, count as an atom's unless the density has a maximum there."], "values": {"mean_charges_e": {"Zr": 1.66, "Ti": 1.42, "Ni": -0.19, "Pd": -0.43, "As": -0.93}, "charges_of_unlike_sites_e": {"Zr1": 1.63, "Zr2": 1.69, "As1": -0.75, "As2": -0.91, "As3": -1.09, "As4": -0.99}, "mean_basin_volumes_Å3": {"Zr": 13.7, "Ti": 10.5, "Ni": 13.1, "Pd": 18.8, "As": 20.9}}, "structure": {"cell": {"a": 6.494, "b": 3.799, "c": 7.264, "beta": 90.18}, "sites": [["Zr", "1a", 0, 0, 0], ["Zr", "1b", 0.4565, 0.5, 0.5061], ["Ti", "1a", 0.5155, 0, 0.1244], ["Ni", "1a", 0.604, 0, 0.7612], ["Ni", "1b", 0.3575, 0.5, 0.8763], ["Ni", "1b", 0.819, 0.5, 0.2537], ["Pd", "1a", 0.1219, 0, 0.3826], ["As", "1a", 0.2315, 0, 0.7088], ["As", "1a", 0.7389, 0, 0.4367], ["As", "1b", 0.2361, 0.5, 0.1791], ["As", "1b", 0.7193, 0.5, 0.9257]], "relaxed_in": "r²SCAN", "starting_structure": "a calculated one from the Open Quantum Materials Database"}, "ground_state": {"method": "r²SCAN", "program": "our DFT code", "energy_above_hull_meV_per_atom": 39, "magnetic_order": "none"}, "run_times": {"this_property": ["Our DFT code, r²SCAN single point with Bader charges (11 atoms, 500 k-points): 28 s on 16 vCPUs (AMD EPYC)."]}}